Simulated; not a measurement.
{"formula": "Ba2NpNbO6", "space_group": "C2/m", "property": "magnetic ground state among collinear orders", "method": {"name": "r²SCAN", "program": "dft", "known_error": "On compounds of Ce, Yb and the actinides in our tests, it told rightly whether a magnet has a net moment or is an antiferromagnet in 29 of 41, and gave moments to 30 of 43 that have no magnetic order."}, "notes": ["The moments are spins alone, and a site's is that within a sphere whose radius is about 0.4 of its atom's shortest bond.", "The values with spin–orbit coupling rest on a further run, with no atom moved and the spins started along c. All the others leave it out. A small change in an actinide's spin doesn't show that the coupling matters little.", "The polarisation is averaged over about 0.1 eV.", "A partly filled 5f shell has several states in r²SCAN, and a calculation can end in one that is up to 0.1 eV per atom above the lowest, with another gap and another ranking of the magnetic orders.", "The moments on neptunium are the spins alone, without the orbital moment, which opposes the spin and is usually as large or larger. The real moments on neptunium, and their order, may be quite different, or they may vanish.", "Without a U, r²SCAN can turn an insulating oxide or halide with moments into a metal.", "r²SCAN can give a metal moments that are too large, or that the real one lacks, and can choose the wrong order."], "caution": "Some of these results are doubtful; see the notes after them.", "structure": {"cell": {"a": 10.455, "b": 6.017, "c": 6.102, "beta": 124.91}, "sites": [["Ba", "4i", 0.2467, 0, 0.7393], ["Np", "2a", 0, 0, 0], ["Nb", "2d", 0, 0.5, 0.5], ["O", "4i", 0.2682, 0, 0.211], ["O", "8j", 0.033, 0.2639, 0.3032]], "relaxed_in": "r²SCAN", "starting_structure": "a calculated one, made by putting other elements into a structure from the Materials Project or the Crystallography Open Database and relaxing it with the learned potential PET-OMat"}, "values": {"magnetic_order": "ferromagnetic", "kind_of_order_is_decided_in_this_method": false, "net_moment_μB_per_formula_unit": 4.0, "magnetisation_T": 0.3, "site_moments_μB": {"Np": 3.16, "Nb": 0.14}, "spin_polarisation_at_fermi_level_percent": 100, "whole_band_gap_of_the_insulating_spin_eV": 3.99, "with_spin_orbit": {"sizes_of_spin_moments_μB": {"Np": 2.98, "Nb": 0.17}, "net_spin_moment_μB_per_formula_unit": 3.86}, "without_it_on_the_same_k_points": {"sizes_of_spin_moments_μB": {"Np": 3.16, "Nb": 0.14}, "net_spin_moment_μB_per_formula_unit": 4.0}, "list_of_orders": [{"order": "parallel spins", "energy_meV_per_magnetic_atom": 0}, {"order": "spins opposed in 2/3 of the Np–Np pairs at 6.03 Å and 2/3 at 6.09 Å", "energy_meV_per_magnetic_atom": 2.6}, {"order": "spins opposed in 2/3 of the Np–Np pairs at 6.03 Å and 1/3 at 6.09 Å", "energy_meV_per_magnetic_atom": 2.7}, {"order": "spins opposed in none of the Np–Np pairs at 6.03 Å and all at 6.09 Å", "energy_meV_per_magnetic_atom": 11.2}]}, "ground_state": {"method": "r²SCAN", "program": "dft", "energy_above_hull_meV_per_atom": 37}, "notes_on_the_results": {"notes": ["By their coarse meshes of k-points, the list's energies can be several meV off.", "The magnetic order is undecided, since the lowest states are too close to rank with confidence. One of them has opposed spins and no net moment, and the values are for another.", "This is the lowest state found from six collinear starts. The list's distances and energies, per Np, are from rougher runs with fewer k-points, on the structure relaxed from parallel spins. With the two compared states relaxed and with the full k-points, the best other state lies 2.3 meV per Np higher.", "It is a half-metal, with its gap in the minority spin. r²SCAN puts the filled 5f levels of neptunium too high and the empty ones too low, which can close a gap, and then makes its magnetic order and spin polarisation unreliable.", "Spin–orbit coupling takes the ground state's density of states at the Fermi level from 0.07 to 0.17 per eV per atom."]}}